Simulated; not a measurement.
{"formula": "BaSrIn", "space_group": "Pnma", "property": "electric field gradients and quadrupole couplings", "method": {"name": "r²SCAN", "program": "dft", "known_error": "In our tests on 74 crystals, 83 quadrupole couplings of various elements lay typically 10% from the measured ones, and within 25% four times in five, though small ones can be far off."}, "notes": ["The gradients are for atoms at rest. Vzz is the tensor's principal value of largest size. A coupling is the size of eQVzz/h, for the isotope's tabulated quadrupole moment Q (Stone, IAEA, INDC(NDS)-0833, 2021).", "Spin–orbit coupling is left out, which can move the gradients at and beside In. In our tests it moved some heavy elements' by next to nothing, and Bi's in Bi₂Se₃ by over half."], "caution": "Some of these results are doubtful; see the notes after them.", "structure": {"cell": {"a": 7.882, "b": 5.851, "c": 10.942}, "sites": [["Ba", "4c", 0.1715, 0.25, 0.0716], ["Sr", "4c", 0.0279, 0.25, 0.6898], ["In", "4c", 0.2164, 0.25, 0.3913]], "relaxed_in": "r²SCAN", "starting_structure": "a calculated one from the Alexandria database"}, "values": {"sites": {"Ba": {"Vzz_1e21_V_per_m2": -3.85, "asymmetry": 0.2, "isotope": "137Ba", "quadrupole_coupling_size_MHz": 22.0, "highest_NQR_line_MHz": 11.0}, "Sr": {"Vzz_1e21_V_per_m2": 1.88, "asymmetry": 0.23, "isotope": "87Sr", "quadrupole_coupling_size_MHz": 13.9, "highest_NQR_line_MHz": 2.3}, "In": {"Vzz_1e21_V_per_m2": 6.58, "asymmetry": 0.96, "Vzz_axis": "at 90° to its shortest bond (to Ba)", "isotope": "115In", "quadrupole_coupling_size_MHz": 123, "highest_NQR_line_MHz": 18.8}}}, "ground_state": {"method": "r²SCAN", "program": "dft", "energy_above_hull_meV_per_atom": 21, "magnetic_order": "none"}, "notes_on_the_results": {"notes": ["By Löwdin's projections, In's p orbital along the axis of Vzz holds 0.73 electrons, and the two across it 0.84 each on average. These counts move charge from anions to cations, so they compare only between sites with like neighbours, and to about 0.03 electron. In our tests an imbalance of under 0.2 electron followed the gradient poorly.", "At Ba and Sr, a coarser mesh of k-points may change the gradient by up to a quarter, or by 0.04 × 10²¹ V/m² where it is small.", "Where the asymmetry is near 1, Vzz's sign and axis say little."]}, "run_times": {"this_property": ["r²SCAN single point with electric field gradients, 2 runs (12 atoms): 14 s (180 k-points) and 19 s (378 k-points) on 16 vCPUs (AMD EPYC).", "r²SCAN single point (12 atoms, 180 k-points): 16 s on 16 vCPUs (AMD EPYC).", "Together these used 13 vCPU-minutes."]}}